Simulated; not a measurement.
{"formula": "HfO2", "space_group": "C2/m", "property": "band gap", "method": {"name": "HSE06, without phonons or spin–orbit coupling, but for the values that name the coupling", "program": "dft"}, "notes": ["HSE06's band edges were sought on its k-mesh, at points where the ground state's bands lie at or near their edges, and where its own levels pointed to a narrower gap. So a place that symmetry doesn't fix is usually taken from those bands, and is only rough.", "The change that spin–orbit coupling makes to the gap is from HSE06 made self-consistent with it.", "Coordinates of k are in the reciprocal axes of the conventional cell."], "structure": {"cell": {"a": 13.132, "b": 3.963, "c": 6.994, "beta": 107.14}, "sites": [["Hf", "4i", 0.101, 0, 0.211], ["Hf", "4i", 0.1932, 0, 0.7876], ["O", "4i", 0.0591, 0, 0.8775], ["O", "4i", 0.1302, 0, 0.5037], ["O", "4i", 0.261, 0, 0.1468], ["O", "4i", 0.3567, 0, 0.7926]], "relaxed_in": "r²SCAN", "starting_structure": "a calculated one from the Alexandria database"}, "values": {"band_gap_eV": 6.59, "gap_type": "indirect", "valence_top_at": "near k = (1, 0.28, −0.5)", "conduction_bottom_at": "zone-boundary point k = (0, 0, 0.5)", "least_direct_gap_eV": 6.9, "least_direct_gap_at": "near k = (0.07, 0, −0.13)", "band_gap_with_spin_orbit_eV": 6.58, "least_direct_gap_with_spin_orbit_eV": 6.89}, "measured": ["Measured on HfO2 (amorphous): band gap 5.7 eV (electron energy loss spectroscopy).", "Measured on HfO2 (monoclinic, P21/c): band gap 5.54 eV (single crystal, optical measurement quoted from earlier work).", "Measured on HfO2 (phase not stated): band gap 5.78 eV.", "Measured on HfO2 (phase not stated): smallest direct gap 5.9 eV.", "Measured on HfO2 (monoclinic, P21/c): smallest direct gap 5.61 eV (powder, 300 K, diffuse reflectance)."], "ground_state": {"method": "r²SCAN", "program": "dft", "energy_above_hull_meV_per_atom": 82, "band_gap_eV": 5.48, "band_gap_with_spin_orbit_eV": 5.47, "magnetic_order": "none"}, "notes_on_the_results": {"notes": ["The remaining notes are on the crystal's structure and ground state.", "The crystal lies 82 meV per atom above another structure of this formula, a measured one (COD 1528988) in space group P2_1/c."], "on_the_method": {"known_error": "In our tests on 19 crystals other than halides to which it gave over 6 eV, HSE06 missed the measured gap, mostly an edge of absorption, by 0.65 eV on average, and was usually too narrow."}}, "run_times": {"this_property": ["HSE06 single point with band energies, 2 runs (12 atoms): 12 s (30 k-points, bands at 3 k-points) and 14 s (36 k-points, bands at 8 k-points) on 16 vCPUs (AMD EPYC).", "HSE06+SOC single point with band energies (12 atoms, 30 k-points, bands at 3 k-points): 68 s on 16 vCPUs (AMD EPYC).", "Together these used 25 vCPU-minutes."]}}